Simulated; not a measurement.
{"formula": "AgPdAuO4", "space_group": "Imma", "property": "orbital make-up of the electronic states", "method": {"name": "r²SCAN, with Löwdin's projections of the states", "program": "our DFT code", "known_error": "In our tests on 61 crystals, our DFT code and VASP agreed within 0.05 eV on a centre and 1 point on a share nine times in ten, but another choice of orbitals often changes a share by 10 to 60% of itself, and typically moves a centre by 0.1 eV, or by 0.3 for an early metal's d and 0.7 for a metal's p."}, "notes": ["Our DFT code projects the states on free atoms' orbitals, made orthogonal by Löwdin's method, and our own script averages over energy, so counts and shares are approximate.", "A shell's centre is the mean energy of the middle 80% of its filled states, over all its element's atoms, and its marks are the means around their 10% and 90% points. Its count includes its share of the bonds, so a formally empty shell has one too.", "What a shell has below the lowest energy that is counted, as in the 2s bands of N, O and F, is left out, so its count can be short.", "Energies are from the valence-band top, and states are counted down to −12 eV. A shell may have gaps between its marks, so its centre is a mean and needn't be a level. Weight in a distant band can pull a mark far out, and the centre too.", "The shares of the highest filled and the lowest empty state are means over any states that are degenerate with them. Those within 0.3 eV can differ, since a flatter band nearby can outweigh that state.", "The rest of the states lies in shells that aren't named, such as most elements' outer s, or in no orbital, as between the atoms. Most metals' empty p shells aren't projected on, so their neighbours' counts and shares take in part of that weight.", "These states are calculated without spin–orbit coupling, which would split Au 5d.", "The remaining notes are on the crystal's structure and ground state.", "r²SCAN puts Cu's and Ag's filled d levels too high, so such a compound's gap is typically 0.8 to 1.5 eV too narrow, and can close."], "values": {"filled_shells": {"Ag 4d": {"electrons_per_atom": 9.7, "centre_eV": -2.5, "lower_mark_eV": -4.3, "upper_mark_eV": -1.1}, "Pd 4d": {"electrons_per_atom": 7.9, "centre_eV": -4.16, "lower_mark_eV": -6.9, "upper_mark_eV": -1.4}, "Au 5d": {"electrons_per_atom": 8.9, "centre_eV": -4.85, "lower_mark_eV": -8.0, "upper_mark_eV": -2.5}, "O 2p": {"electrons_per_atom": 4.9, "centre_eV": -4.27, "lower_mark_eV": -7.5, "upper_mark_eV": -0.9}}, "shares_within_0.3_eV_of_the_valence_band_top_percent": {"O 2p": 61, "Ag 4d": 17, "Pd 4d": 14, "Au 5d": 4, "the rest": 4}, "shares_within_0.3_eV_of_the_conduction_band_bottom_percent": {"O 2p": 45, "Au 5d": 32, "Pd 4d": 9, "Ag 4d": 6, "the rest": 8}, "shares_of_the_highest_filled_state_percent": {"O 2p": 64, "Ag 4d": 18, "Pd 4d": 10, "Au 5d": 4, "the rest": 4}, "shares_of_the_lowest_empty_state_percent": {"O 2p": 43, "Au 5d": 32, "Pd 4d": 12, "Ag 4d": 4, "the rest": 9}}, "structure": {"cell": {"a": 5.939, "b": 6.083, "c": 10.34}, "sites": [["Ag", "4e", 0, 0.25, 0.6511], ["Pd", "4a", 0, 0, 0], ["Au", "4c", 0.25, 0.25, 0.25], ["O", "8h", 0, 0.0372, 0.1953], ["O", "8i", 0.2188, 0.25, 0.9858]], "relaxed_in": "r²SCAN", "starting_structure": "a calculated one from the Alexandria database"}, "ground_state": {"method": "r²SCAN", "program": "our DFT code", "energy_above_hull_meV_per_atom": 100, "magnetic_order": "none"}, "run_times": {"this_property": ["Our DFT code, r²SCAN single point with density of states (14 atoms, 6×6×6 k-mesh, 11×11×11 k-mesh for the density of states): 26 s on 16 vCPUs (AMD EPYC)."]}}